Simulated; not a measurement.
{"formula": "MnRu3Al2", "space_group": "Cmmm", "property": "Mössbauer parameters", "of": {"nucleus": "99Ru"}, "method": {"name": "r²SCAN", "program": "dft", "known_error": "In our tests its isomer shifts missed 11 measured ones by 0.06 mm/s on average, of a range of 1.9."}, "notes": ["The parameters are for atoms at rest. Velocities are for the γ ray of 89.4 keV. The coupling is eQVzz, for the excited level's tabulated quadrupole moment Q of +231 mb (Stone, IAEA, INDC(NDS)-0833, 2021). A site's number counts its element's sites in the structure's order.", "The hyperfine field rests on the calculated magnetic order, leaves out its orbital and dipolar parts, which can be as large, and isn't given as a value. In our tests on two oxides, with parallel spins, it was 0.9 and 2.9 times the measured one.", "The isomer shift is against Ru metal, from the density at the nucleus by a straight line that is fitted to the measured shifts of 11 sites. Four of those are complex ions, which we calculated in salts of our own choice. We haven't compared this nucleus's calculated couplings with measured ones.", "The gradients are those of the magnetic state, whose order, uneven filling of the orbitals or slight distortion can give a site a gradient or an asymmetry that the structure's symmetry forbids.", "The remaining notes are on the crystal's structure and ground state.", "r²SCAN can give a metal moments that are too large, or that the real one lacks, and can choose the wrong order."], "caution": "The crystal's structure or ground state is in some doubt; see the notes after the results.", "structure": {"cell": {"a": 4.214, "b": 12.619, "c": 2.992}, "sites": [["Mn", "2a", 0, 0, 0], ["Ru", "2c", 0.5, 0, 0.5], ["Ru", "4j", 0, 0.1658, 0.5], ["Al", "4i", 0, 0.3357, 0]], "relaxed_in": "r²SCAN", "starting_structure": "a calculated one from the Alexandria database"}, "values": {"sites": {"Ru1": {"isomer_shift_mm_per_s": -0.24, "quadrupole_coupling_mm_per_s": 0.35, "Vzz_1e21_V_per_m2": 4.53, "asymmetry": 0.78, "Vzz_axis": "along a", "contact_hyperfine_field_T": null}, "Ru2": {"isomer_shift_mm_per_s": -0.32, "quadrupole_coupling_mm_per_s": -0.23, "Vzz_1e21_V_per_m2": -2.93, "asymmetry": 0.73, "Vzz_axis": "along a", "contact_hyperfine_field_T": null}}, "mean_isomer_shift_mm_per_s": -0.29}, "ground_state": {"method": "r²SCAN", "program": "dft", "energy_above_hull_meV_per_atom": 20, "magnetic_order": "ferromagnetic", "kind_of_order_is_decided_in_this_method": false}, "notes_on_the_results": {"notes": ["At Ru1 the calculation gives a contact hyperfine field of −12.3 T, counted as positive along the crystal's net spin moment.", "At Ru2 the calculation gives a contact hyperfine field of −8.4 T, counted as positive along the crystal's net spin moment.", "By Löwdin's projections, Ru1's d orbitals hold 7.53 electrons, and dxy + dx²−y² − (dxz + dyz)/2 − dz² is +0.16, with z along the axis of Vzz; Ru2's d orbitals hold 7.54 electrons, and dxy + dx²−y² − (dxz + dyz)/2 − dz² is −0.09, with z along the axis of Vzz. These counts move charge from anions to cations, so they compare only between sites with like neighbours, and to about 0.03 electron. A positive imbalance makes Vzz more positive, but uneven p orbitals, which aren't counted, often outweigh it.", "The remaining notes are on the crystal's structure and ground state.", "The magnetic order is undecided, since the lowest states are too close to rank with confidence."]}, "run_times": {"this_property": ["r²SCAN single point with electric field gradients, 2 runs (6 atoms, spin-polarised): 35 s (2,250 k-points) and 51 s (5,100 k-points) on 16 vCPUs (AMD EPYC).", "r²SCAN single point (6 atoms, 1,188 k-points, spin-polarised): 65 s on 4 vCPUs (AMD EPYC).", "Together these used 27 vCPU-minutes."]}}